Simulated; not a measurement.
{"step": "Mo(NH2)F6* + H* → Mo(NH2)F5* + HF*", "face": "β-Mo₂N(001)", "about": "Part of a network of reactions for the thermal atomic layer deposition of Mo2N on itself. The slab was cut from the crystal at rev-vdW-DF2's lattice (a = 4.244, c = 7.987 Å), and is 10.3 Å thick, with its lowest 67% of atoms held and Mo and N outermost. In rev-vdW-DF2 it had the lowest surface energy of 12 endings with the film's own formula, of 8 low-index faces that aren't polar, each in its smallest cell. In rev-vdW-DF2's tests of this slab with Cl, CO and an adatom, a finer k-mesh than the energies' moved an energy of adsorption by up to 0.03 eV (1.3%), a wider cell (where the site was the same) by 0.01 eV (0.4%), and more held layers by 0.01 eV (0.6%), where the percentages are of those energies' mean size. In rev-vdW-DF2 3.5% of the bulk crystal's phonon modes are imaginary, down to 125i cm⁻¹, so it may distort, though this slab didn't. By that functional's static energies this ending would take up more N wherever the film is stable, so a lone fragment here binds to a face that would probably be partly covered. Vibrations are taken on a rigid slab, so by the reduced mass the stretch of a bond to one of its N, other than H's, can be a quarter or more too low. The film is taken to be this form of the crystal, though it may grow in another, or be amorphous.", "method": "Plane-wave PAW DFT in our DFT code. rev-vdW-DF2 made the structures and vibrations, from starts that learned potentials proposed, and r²SCAN+rVV10, optB88-vdW and RPBE are single points on those structures. optB88-vdW is close kin to rev-vdW-DF2, so their agreement shows little, and RPBE has no dispersion, so it binds large fragments too weakly. A star marks what is adsorbed. Each fragment is alone in its cell on a clean face, where a film that grows is crowded and rough. Energies are electronic, with no zero-point energy unless they say so. The slab is Mo72N36, with its lowest 72 atoms held, in a cell of 1.08 nm² by 27.5 Å, with a dipole correction. Its k-mesh is 2×2 shifted for structures and 3×3 shifted for energies, which are extrapolated from a Gaussian smearing of 0.2 eV. Each energy had a search for lower electronic states. rev-vdW-DF2's also tested for a magnet, and the other methods have spin only where it found one. Wavenumbers are with the slab held still, so by the reduced mass the stretch of a bond to one of its atoms is too low, by up to about half where that atom is much the lighter. Reactants and products are each at their lowest found, and apart, from runs that aren't among those timed here. Atoms count as bonded within 1.22 times the sum of their covalent radii plus 0.1 Å, and hollows of different stacking aren't told apart.", "search": "The learned potential PET-MAD began 36 scans and 80 guesses with the bonds half made, and refined the lowest. Another learned potential climbed from 32 copies of the lowest tops. DFT tried 1 of the lowest paths, and a lower one may exist. Moves between sites and conformers are taken to be faster than the step. One calculator jumped between all these structures, which is the likely cause of any warning on its trajectory's energy.", "known_errors": ["Against 15 barriers of small molecules on Ru, Rh, Ir and NiAl, derived from measurements (three are those of functionals that match molecular beams, one of them RPBE), the mean absolute error was 0.41 eV (46% of the mean size) in rev-vdW-DF2, 0.50 (55%) in r²SCAN+rVV10, 0.35 (39%) in optB88-vdW and 0.16 (18%) in RPBE. On average rev-vdW-DF2 put the 7 from the gas 0.56 eV (77%) too low, the 5 splittings on the surface 0.29 eV (31%) too low and the 3 recombinations 0.28 eV (22%) too high. In rev-vdW-DF2, 29 differences between them of over 0.2 eV (0.87 on average) were 58% off, and 86% had the right sign. So rev-vdW-DF2 missed our pass mark (0.2 eV and 25%, with differences under 50% off and 85% right in sign). RPBE met it. Trends between faces are barely tested. No measured case had a halogen, a precursor or a large ligand, or was on Mo or a silicide.", "In all 26 whole reactions that were checked against tabulated enthalpies (of metal halides, carbonyls and RuO₄), all four methods put the way from the gaseous precursor to the film too far uphill, by a mean 1.6 to 1.9 eV a molecule (47% to 57% of the mean size). Their spread doesn't show this error, and how it's shared among the steps is unknown.", "A random 162 steps were searched again on PET-MAD alone, about three times as hard and from another seed. In rev-vdW-DF2 its top was over 0.1 eV lower (about 14% of a typical barrier) in 24, and that much higher in 11. Only 10 of the lower ones were converged saddles that lead to the products, and those were at most 0.5 eV lower.", "As a test of the program alone, VASP made r²SCAN+rVV10 single points on the same structures for 1099 steps of smaller fragments without spin. Its barriers differed from our DFT code's by a mean 0.004 eV (0.6% of their mean size), and by at most 0.03."], "outcome": "On the lowest proposed path DFT couldn't converge this step's saddle, so the barrier is only an estimate, which may be too high or too low. The top is no stationary point: DFT relaxed it with its reacting coordinates held where PET-MAD's path was highest, and with springs on any other bond within the adsorbate that was about to part. Its distances from the slab were held too, as a first relaxation slid away from that point or was otherwise unsound. ", "reaction_energy_eV": {"rev-vdW-DF2": 0.43, "r²SCAN+rVV10": 0.44, "optB88-vdW": 0.47, "RPBE": 0.42, "range": "0.05 eV, 11% of their mean size (0.04 eV without RPBE)", "signs": "agree"}, "in_rev-vdW-DF2": {"apart": {"Mo(NH2)F6*": "F to 1 Mo (×3); N to 1 Mo", "H*": "H to 4 Mo", "Mo(NH2)F5*": "Mo to 2 Mo; F to 1 Mo (×3); N to 1 Mo", "HF*": "F to 1 Mo"}, "at_the_top": {"bonds_to_the_slab_Å": {"Mo1–Mo(s)": [2.8, 2.98, 3.4], "F2–Mo(s)": [2.36], "F3–Mo(s)": [2.07], "F6–Mo(s)": [2.12, 2.27], "F7–Mo(s)": [2.26], "N8–Mo(s)": [2.17]}, "own_bonds_Å": {"Mo1–F3": 2.07, "Mo1–F4": 1.92, "Mo1–F5": 1.91, "Mo1–F6": 2.09, "Mo1–F7": 2.2, "Mo1–N8": 2.07}, "bader_charge_e": -1.64, "bader_charges_e": {"Mo1": 2.06, "F2": -0.75, "F3": -0.67, "F4": -0.61, "F5": -0.6, "F6": -0.69, "F7": -0.72, "N8": -1.15}, "work_function_eV": {"clean": 4.15, "with_it": 5.23}, "d_band_centre_of_the_bonded_atoms_when_clean_eV": -0.31, "moment_of_the_cell_μB": 1.16, "largest_move_of_a_slab_atom_Å": 0.35, "structure_Å": "Mo1 0.00 0.00 2.20; F2 -4.37 -1.22 2.03; F3 0.84 1.83 1.75; F4 1.60 0.04 3.26; F5 -0.91 0.76 3.69; F6 -1.69 0.94 1.43; F7 -1.73 -1.36 2.12; N8 1.00 -1.77 1.82; H9 1.81 -1.84 2.45; H10 0.40 -2.61 1.91; H11 -3.42 -1.24 2.20; Mo(s) -1.78 -0.77 -0.06; Mo(s) 1.08 2.04 -0.30; Mo(s) 1.12 -0.96 -0.18; Mo(s) -4.92 -0.99 -0.25; Mo(s) -1.92 2.14 -0.30"}}, "doubts": ["Some of these results are doubtful; see the notes after them."], "notes_on_the_results": {"doubts": ["Mo(NH2)F6* has a moment in r²SCAN+rVV10 that differs from rev-vdW-DF2's by over 2 μB, so that energy may include the slab's own magnetism.", "Mo(NH2)F5* has a moment in r²SCAN+rVV10 that differs from rev-vdW-DF2's by over 2 μB, so that energy may include the slab's own magnetism.", "The top has a moment in r²SCAN+rVV10 that differs from rev-vdW-DF2's by over 2 μB, so that energy may include the slab's own magnetism."]}, "run_times": ["a search for a fragment's poses with the learned potential PET-MAD (118 atoms): 1,110 s on 16 vCPUs (Intel Xeon).", "a search for a step's saddles with the learned potential PET-MAD (119 atoms): 4,546 s on 16 vCPUs (AMD EPYC).", "rev-vdW-DF2 search for a saddle and its ends in our DFT code, with the learned potential PET-MAD choosing the steps (119 atoms): 2,915 s on 16 vCPUs (AMD EPYC).", "rev-vdW-DF2 relaxation of a slab in our DFT code (108 atoms): 56 s on 16 vCPUs (AMD EPYC).", "rev-vdW-DF2 single point on a slab in our DFT code, with a search for lower electronic states, 2 runs (108 atoms): 31 to 1,487 s each on 16 vCPUs (AMD EPYC, Intel Xeon).", "r²SCAN+rVV10 single point on a slab in our DFT code, with a search for lower electronic states (108 atoms): 227 s on 16 vCPUs (AMD EPYC).", "optB88-vdW single point on a slab in our DFT code, with a search for lower electronic states (108 atoms): 95 s on 16 vCPUs (Intel Xeon).", "RPBE single point on a slab in our DFT code, with a search for lower electronic states (108 atoms): 122 s on 16 vCPUs (Intel Xeon).", "searches for saddles and their ends with a learned potential, and not DFT (119 atoms): 36 s on one shared H100.", "rev-vdW-DF2 relaxation of a held top in our DFT code, with the learned potential PET-MAD choosing the steps (119 atoms): 321 s on 16 vCPUs (AMD EPYC).", "rev-vdW-DF2 single point on a slab in our DFT code, with a search for lower electronic states (119 atoms): 411 s on 32 vCPUs (Intel Xeon).", "r²SCAN+rVV10 single point on a slab in our DFT code, with a search for lower electronic states (119 atoms): 740 s on 32 vCPUs (AMD EPYC).", "optB88-vdW single point on a slab in our DFT code, with a search for lower electronic states (119 atoms): 252 s on 32 vCPUs (AMD EPYC).", "RPBE single point on a slab in our DFT code, with a search for lower electronic states (119 atoms): 339 s on 32 vCPUs (Intel Xeon).", "rev-vdW-DF2 force constants of an adsorbate by finite differences in our DFT code, 2 runs (119 atoms): 2,305 to 3,002 s each on 16 vCPUs (Intel Xeon)."]}